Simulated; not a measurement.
{"formula": "CeN", "space_group": "Fm-3m", "property": "relaxed structure and ground state", "method": {"name": "PBEsol", "program": "VASP 6.6.1", "in_general": "The crystal is relaxed with density functional theory in VASP, a plane-wave PAW code, using PBEsol, a GGA functional, with spin. DFT starts from a learned potential's guess (PET-MAD or PET-OMat) where that lies near the starting structure, and from the starting structure too where the guess goes far. A few collinear magnetic orders are tried wherever a moment survives, and the relaxation keeps the starting symmetry unless such an order lowers it. All this is at 0 K, for perfectly ordered crystals, without zero-point energy, spin–orbit coupling, a Hubbard U or long-range dispersion forces. VASP gives the energies, forces and stresses, and our own optimiser moves the atoms and the cell, with the stress corrected for the finite cutoff."}, "notes": ["Ce's 4f electrons are in the valence. Functionals often place such levels poorly, and we haven't tested PBEsol on them."], "structure": {"cell": {"a": 4.991}, "sites": [["Ce", "4a", 0, 0, 0], ["N", "4b", 0.5, 0.5, 0.5]], "relaxed_in": "PBEsol", "starting_structure": "a measured one from the Crystallography Open Database", "before_relaxation": {"space_group": "Fm-3m", "cell": {"a": 5.011}, "sites": [["Ce", "4a", 0, 0, 0], ["N", "4b", 0.5, 0.5, 0.5]]}}, "values": {"volume_Å3_per_atom": 15.54, "density_g_per_cm3": 8.23, "formation_energy_eV_per_atom": -1.565, "band_gap_eV": 0.0, "magnetic_order": "none"}, "measured": ["Measured at an unlisted temperature: a = 5.011 Å (Wyckoff, Crystal Structures, volume 1, 1963; COD 9008612). The relaxed volume is 1.2% smaller."], "notes_on_the_results": {"notes": ["Relaxed CeN: space group Fm-3m, 2 atoms in the primitive cell, 15.54 Å³ per atom, 8.23 g/cm³", "Neighbours: Ce has 6 N at 2.50 Å and 12 Ce at 3.53 Å [CeN₆ octahedron]. N has 6 Ce at 2.50 Å.", "Formation energy: −1.565 eV per atom, from fcc Ce (space group Fm-3m) and N₂ molecules.", "Magnetism: no moments. No lower state came from starting with parallel spins. The first, coarse run had moments, which died in the relaxation.", "Band gap (PBEsol): none, so it is a metal. The density of states at the Fermi level, averaged over about 0.1 eV, is 1.30 per eV per atom."]}, "run_times": {"this_calculation": ["VASP, PBEsol single point, 3 runs (2 atoms, light settings): from 10 s (5×5×5 k-mesh, spin-polarised) to 16 s (11×11×11 k-mesh, spin-polarised) on 16 vCPUs (AMD EPYC), summing to 39 s.", "The learned potential PET-OMat, finite-difference Hessian to precondition DFT's relaxation, 3 runs (2 atoms): 7 to 8 s each on 4 vCPUs (Intel Xeon), summing to 22 s.", "VASP, PBEsol relaxation, 3 runs (2 atoms, 3 steps): from 30 s (15×15×15 k-mesh) to 41 s (12×12×12 k-mesh, spin-polarised) on 16 vCPUs (AMD EPYC), summing to 1.8 min.", "VASP, PBEsol single point with band energies (2 atoms, 11×11×11 k-mesh, bands at 132 k-points): 15 s on 16 vCPUs (AMD EPYC).", "Together these used 45 vCPU-minutes."]}}